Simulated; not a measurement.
{"material": "amorphous SiO₂/largely crystalline HfO₂ with an oxide layer of 50% Lu and 50% Nd", "family": "dipole layers between amorphous silica and largely crystalline hafnia", "design": {"dopant": "Lu", "codopant": "Nd", "share": 50}, "added_cations_1e14_per_cm2": {"Lu": 3.63, "Nd": 3.63}, "method": "Learned potentials made this structure. NEP89 quenched the two films, and PET-MAD relaxed them, and then, with every mass set to 25 u, melted the middle of the stack at 5000 K, held it at 3200 K for 4.5 ps, cooled it to 1400 K in 9 ps and then to 100 K, and relaxed it. r²SCAN in our DFT code at 500 eV (PAW, Γ point, dipole correction) then relaxed it for up to 12 steps, towards 0.12 eV/Å. Atoms tagged 0 stayed where the potentials put them, and those tagged 2 moved as one body. The undoped stacks' and crystalline oxides' values were calculated beforehand in our DFT code, with the same PAW files. A threshold shift is the vacuum step of a blank, which is the same stack with a layer of HfO₂, less this stack's. The learned potential is poor for open 4f shells, so it melted La in place of Nd, and only the DFT relaxation tells the two apart. There Nd is trivalent, with its 4f electrons held in the core, so their levels are left out of the gap.", "check_against_measurements": "This method missed its check: for six elements, differences between mean shifts were 0.32 V off, where 0.25 was allowed and predicting no change gives 0.44. That supports a large change's direction, and not its size. The other quantities are unchecked. No measured shift was compared for Lu. No measured shift was compared for Nd.", "limits": "There is no silicon channel, gate metal or fixed charge, and the layer was put at the interface by hand. The potentials have no explicit long-range electrostatics. PET-MAD's energies favour large dipoles more than r²SCAN's do, so it probably exaggerates differences between layers. The slab's free faces can set its gap. The melt's height is fixed by an assumed volume for each oxide, which the added thickness mostly repeats.", "note": "This is one small glass. Its step scatters from glass to glass by 0.6 to 1.2 V, depending on the layer, so only the mean of many is a prediction. A state's shares are as our DFT code divides it among the atoms, and another division would give other shares.", "caution": "Some of these results are doubtful; see the notes after them.", "zero_of_the_shifts": "The blank only adds HfO₂ to HfO₂, which should shift nothing, yet its vacuum step lies 0.26 ± 0.05 V from that of the stack with no layer, for an unknown cause. So the zero of these shifts is unsure by about that much, and those from the blank were mostly more negative than the measured ones.", "threshold_shift_of_all_cells_V": {"mean": -0.295, "standard_error": 0.064, "cells": 128, "mean_from_the_stack_with_no_layer": -0.03}, "r2SCAN": {"vacuum_step_hafnia_less_silica_eV": -1.226, "slab_gap_eV": 3.927, "highest_filled_state_shares": {"O": 0.92, "Si": 0.0, "Hf": 0.02, "Nd": 0.01, "Lu": 0.04}, "lowest_empty_state_shares": {"O": 0.39, "Si": 0.0, "Hf": 0.6, "Nd": 0.0, "Lu": 0.0}, "threshold_shift_V": -0.469, "largest_force_left_eV_per_angstrom": 0.102, "dopants": {"Lu": {"effective_coordination_number": 4.81, "oxygen_bond_angstrom": 2.178, "share_of_its_oxygens_on_Si": 0.69, "share_of_its_oxygens_on_Hf": 0.19}, "Nd": {"effective_coordination_number": 5.91, "oxygen_bond_angstrom": 2.42, "share_of_its_oxygens_on_Si": 0.38, "share_of_its_oxygens_on_Hf": 0.57}}, "Si_O_Si_bridges": 43, "oxygens_on_one_Si": 11, "O_O_bonds": 0}, "structure_from_the_learned_potentials": {"cell_angstrom": [10.5, 10.5, 29.0], "elements": "O O O O O Si Si O O O O O O O Si O O Si O O O Si Si Si Si O O Si O O O Si O Si O O O O O O O Si O O O Si O Si O O Si Si O O Si O Si O O Si Si O O O Si O Si O O Si O Si O O O O Hf Hf O Hf Hf O O O O O O O O Hf O O Hf Hf O Hf O Hf Hf O O O Hf O Hf Hf O Hf O Hf O O O O Hf O Hf Hf O Hf O Hf O Hf O O O O O O O O O O O O O O O Hf Hf Hf O O Nd O O Lu O Lu O Lu O Nd Nd Nd O O O Lu O O O O", "tags": "00010000110000011110000101110100111110010010011010111110110100111001111021121221221111122221212221111121122211212212122211121112221211222121211211111111111111111111", "positions_angstrom": [[8.595, 2.858, 5.151], [7.49, 2.323, 7.461], [4.572, 2.184, 7.746], [2.056, 9.938, 15.521], [8.938, 7.068, 8.402], [7.246, 3.088, 6.052], [4.482, 1.883, 6.156], [7.182, 4.684, 6.335], [9.365, 0.671, 12.106], [4.718, 0.303, 9.499], [0.291, 10.341, 7.816], [3.583, 8.041, 5.699], [9.866, 8.601, 6.109], [5.073, 6.066, 6.263], [10.054, 2.414, 5.753], [1.047, 3.835, 11.072], [3.464, 5.218, 14.67], [4.59, 1.924, 9.326], [3.251, 2.438, 10.093], [5.875, 2.416, 5.472], [7.478, 7.368, 6.301], [3.532, 6.531, 6.303], [8.811, 2.454, 8.383], [2.794, 8.93, 14.501], [6.568, 6.095, 6.838], [8.457, 3.524, 9.521], [2.482, 10.044, 10.484], [2.481, 3.056, 11.396], [2.935, 6.519, 7.824], [3.408, 5.102, 9.909], [10.207, 0.818, 5.415], [3.209, 9.513, 6.287], [2.007, 1.65, 12.163], [9.911, 9.703, 11.749], [2.054, 7.638, 13.942], [3.472, 3.8, 12.456], [9.009, 1.134, 9.287], [2.65, 5.409, 5.489], [6.499, 6.269, 8.459], [5.846, 2.747, 9.897], [4.184, 0.282, 5.911], [2.167, 3.931, 6.03], [0.952, 5.828, 9.349], [8.343, 9.506, 7.928], [10.048, 2.59, 7.363], [8.02, 6.398, 9.702], [0.907, 9.634, 12.319], [9.527, 10.202, 8.825], [9.283, 5.748, 10.595], [0.786, 3.398, 5.327], [4.259, 4.003, 13.944], [2.204, 0.08, 12.001], [9.93, 9.398, 10.159], [4.078, 8.162, 10.068], [0.364, 5.368, 10.786], [2.064, 4.099, 7.665], [3.662, 9.563, 9.419], [4.248, 8.643, 15.1], [1.741, 9.798, 5.691], [7.165, 3.426, 10.537], [8.673, 8.107, 7.133], [3.147, 9.31, 7.889], [0.962, 6.198, 12.021], [6.867, 7.74, 13.454], [7.461, 8.436, 12.153], [3.262, 2.797, 5.626], [2.335, 5.307, 8.736], [7.283, 7.579, 10.698], [7.054, 10.054, 11.949], [7.801, 0.958, 12.488], [9.084, 8.519, 12.468], [0.245, 10.005, 6.225], [3.873, 2.808, 23.782], [5.036, 2.78, 20.154], [4.215, 2.562, 14.646], [1.431, 2.807, 23.843], [9.159, 1.22, 19.685], [2.581, 4.556, 23.417], [9.081, 8.056, 21.828], [7.928, 0.682, 16.031], [10.492, 6.306, 22.318], [9.122, 9.812, 23.779], [4.735, 6.313, 20.073], [7.656, 6.229, 19.903], [9.378, 9.858, 16.077], [4.882, 8.091, 18.126], [5.095, 4.468, 18.189], [9.121, 2.811, 23.781], [6.68, 2.809, 23.836], [2.58, 1.056, 23.416], [6.36, 1.059, 22.018], [7.77, 2.808, 19.841], [7.827, 4.558, 23.41], [3.746, 4.414, 19.703], [1.431, 9.805, 23.841], [10.494, 2.808, 22.312], [9.083, 1.065, 21.825], [1.183, 2.959, 17.983], [3.57, 1.122, 19.596], [10.195, 4.495, 18.14], [2.522, 9.939, 19.694], [6.327, 10.096, 16.287], [2.58, 8.055, 23.418], [5.108, 9.844, 20.128], [0.819, 6.243, 18.094], [5.242, 6.309, 22.308], [6.356, 4.559, 22.019], [7.827, 8.057, 23.41], [7.396, 8.246, 18.492], [6.389, 2.831, 18.414], [3.833, 1.059, 21.831], [9.033, 5.398, 14.929], [6.68, 6.309, 23.834], [3.873, 9.811, 23.788], [8.955, 7.889, 19.736], [3.832, 8.062, 21.832], [3.643, 8.234, 19.711], [7.83, 1.059, 23.408], [1.109, 1.058, 22.027], [10.496, 9.806, 22.312], [10.272, 6.286, 20.13], [8.909, 4.54, 19.666], [10.287, 1.401, 18.034], [5.243, 2.808, 22.31], [2.104, 7.64, 18.676], [2.49, 1.255, 17.72], [10.268, 2.876, 20.218], [1.107, 4.559, 22.031], [1.433, 6.306, 23.849], [3.876, 6.309, 23.785], [9.868, 9.791, 20.061], [6.681, 9.809, 23.836], [2.486, 2.782, 19.777], [2.291, 4.868, 18.424], [9.078, 4.564, 21.826], [3.829, 4.562, 21.828], [9.122, 6.308, 23.79], [7.663, 0.633, 18.398], [1.108, 8.053, 22.03], [6.117, 9.754, 18.286], [5.242, 9.809, 22.313], [6.243, 6.312, 18.361], [7.094, 2.515, 16.502], [6.358, 8.06, 22.02], [4.047, 0.816, 15.884], [0.674, 6.653, 16.18], [3.204, 9.842, 13.063], [5.077, 6.281, 10.391], [4.355, 6.739, 12.324], [7.303, 4.5, 15.597], [6.898, 5.039, 10.661], [5.111, 6.819, 14.345], [1.27, 3.402, 16.118], [8.858, 7.54, 15.676], [0.91, 9.812, 17.623], [1.075, 5.122, 14.595], [6.568, 6.436, 16.295], [5.806, 4.587, 14.013], [7.449, 2.413, 11.8], [2.527, 7.601, 11.878], [9.904, 7.805, 18.007], [7.665, 1.075, 14.088], [7.535, 4.624, 17.996], [5.049, 1.148, 18.118]]}, "structure_after_r2SCAN": {"cell_angstrom": [10.5, 10.5, 29.0], "elements": "O O O O O Si Si O O O O O O O Si O O Si O O O Si Si Si Si O O Si O O O Si O Si O O O O O O O Si O O O Si O Si O O Si Si O O Si O Si O O Si Si O O O Si O Si O O Si O Si O O O O Hf Hf O Hf Hf O O O O O O O O Hf O O Hf Hf O Hf O Hf Hf O O O Hf O Hf Hf O Hf O Hf O O O O Hf O Hf Hf O Hf O Hf O Hf O O O O O O O O O O O O O O O Hf Hf Hf O O Nd O O Lu O Lu O Lu O Nd Nd Nd O O O Lu O O O O", "tags": "00010000110000011110000101110100111110010010011010111110110100111001111021121221221111122221212221111121122211212212122211121112221211222121211211111111111111111111", "positions_angstrom": [[8.595, 2.858, 5.151], [7.49, 2.323, 7.461], [4.572, 2.184, 7.746], [1.798, 9.94, 15.283], [8.938, 7.068, 8.402], [7.246, 3.088, 6.052], [4.482, 1.883, 6.156], [7.182, 4.684, 6.335], [9.334, 0.699, 12.054], [4.716, 0.343, 9.522], [0.291, 10.341, 7.816], [3.583, 8.041, 5.699], [9.866, 8.601, 6.109], [5.073, 6.066, 6.263], [10.054, 2.414, 5.753], [0.934, 3.799, 10.881], [3.3, 5.306, 14.572], [4.569, 1.96, 9.324], [3.207, 2.452, 10.048], [5.875, 2.416, 5.472], [7.478, 7.368, 6.301], [3.532, 6.531, 6.303], [8.811, 2.454, 8.383], [2.637, 8.961, 14.328], [6.568, 6.095, 6.838], [8.44, 3.573, 9.459], [2.432, 10.029, 10.409], [2.357, 3.055, 11.306], [2.935, 6.519, 7.824], [3.383, 5.123, 9.917], [10.207, 0.818, 5.415], [3.209, 9.513, 6.287], [1.858, 1.657, 12.037], [9.854, 9.72, 11.734], [2.001, 7.655, 13.696], [3.245, 3.864, 12.385], [9.013, 1.14, 9.288], [2.65, 5.409, 5.489], [6.499, 6.269, 8.459], [5.794, 2.847, 9.863], [4.184, 0.282, 5.911], [2.167, 3.931, 6.03], [0.947, 5.885, 9.301], [8.343, 9.506, 7.928], [10.048, 2.59, 7.363], [7.98, 6.411, 9.672], [0.858, 9.63, 12.259], [9.527, 10.202, 8.825], [9.245, 5.76, 10.545], [0.786, 3.398, 5.327], [4.078, 4.09, 13.836], [2.126, 0.099, 11.908], [9.885, 9.372, 10.152], [4.116, 8.2, 10.014], [0.298, 5.342, 10.684], [2.064, 4.099, 7.665], [3.673, 9.6, 9.398], [4.06, 8.715, 14.996], [1.741, 9.798, 5.691], [7.144, 3.492, 10.468], [8.673, 8.107, 7.133], [3.147, 9.31, 7.889], [0.914, 6.126, 11.937], [6.729, 7.858, 13.346], [7.376, 8.515, 12.053], [3.262, 2.797, 5.626], [2.335, 5.307, 8.736], [7.257, 7.626, 10.636], [7.02, 10.122, 11.795], [7.762, 1.017, 12.363], [8.991, 8.564, 12.475], [0.245, 10.005, 6.225], [3.479, 2.976, 23.347], [4.658, 2.959, 19.733], [4.088, 2.652, 14.518], [1.038, 2.975, 23.408], [8.824, 1.368, 19.264], [2.187, 4.725, 22.982], [8.687, 8.224, 21.393], [7.748, 0.8, 15.862], [10.099, 6.474, 21.883], [8.728, 9.98, 23.344], [4.368, 6.48, 19.664], [7.312, 6.374, 19.524], [9.148, 9.923, 15.74], [4.509, 8.238, 17.725], [4.74, 4.652, 17.77], [8.727, 2.979, 23.346], [6.286, 2.977, 23.401], [2.186, 1.225, 22.981], [5.967, 1.227, 21.582], [7.423, 2.943, 19.407], [7.433, 4.726, 22.975], [3.375, 4.591, 19.259], [1.038, 9.973, 23.406], [10.1, 2.976, 21.877], [8.69, 1.233, 21.39], [0.833, 3.096, 17.522], [3.194, 1.283, 19.166], [9.834, 4.642, 17.687], [2.142, 10.106, 19.274], [6.054, 10.295, 15.946], [2.186, 8.224, 22.983], [4.7, 10.019, 19.715], [0.449, 6.405, 17.678], [4.849, 6.477, 21.873], [5.963, 4.727, 21.584], [7.434, 8.226, 22.975], [6.991, 8.399, 18.196], [6.013, 3.022, 18.017], [3.439, 1.227, 21.396], [8.889, 5.492, 14.533], [6.287, 6.477, 23.399], [3.48, 9.979, 23.353], [8.603, 8.047, 19.312], [3.438, 8.231, 21.396], [3.255, 8.397, 19.289], [7.436, 1.227, 22.973], [0.715, 1.226, 21.592], [10.102, 9.974, 21.877], [9.916, 6.436, 19.703], [8.564, 4.683, 19.236], [9.862, 1.555, 17.532], [4.849, 2.976, 21.874], [1.687, 7.833, 18.285], [2.123, 1.371, 17.302], [9.918, 3.034, 19.778], [0.713, 4.727, 21.596], [1.04, 6.474, 23.414], [3.482, 6.477, 23.35], [9.556, 9.941, 19.626], [6.288, 9.978, 23.401], [2.123, 2.952, 19.317], [1.926, 5.042, 17.984], [8.684, 4.733, 21.391], [3.436, 4.731, 21.393], [8.728, 6.476, 23.355], [7.331, 0.669, 18.095], [0.715, 8.221, 21.594], [5.742, 9.895, 17.9], [4.848, 9.978, 21.878], [5.925, 6.49, 18.0], [6.936, 2.653, 16.235], [5.965, 8.228, 21.584], [3.756, 0.842, 15.592], [0.394, 6.895, 15.785], [3.151, 9.96, 12.991], [5.071, 6.306, 10.36], [4.251, 6.775, 12.21], [7.2, 4.604, 15.292], [6.901, 5.097, 10.621], [4.926, 6.9, 14.241], [0.985, 3.53, 15.681], [8.607, 7.675, 15.217], [0.548, 9.931, 17.254], [0.897, 5.338, 14.29], [6.429, 6.605, 15.953], [5.62, 4.679, 13.797], [7.456, 2.47, 11.686], [2.446, 7.582, 11.65], [9.48, 7.911, 17.562], [7.547, 1.195, 13.926], [7.18, 4.791, 17.639], [4.707, 1.312, 17.714]]}, "notes_on_the_results": {"known_limit": "Where our DFT code holds a lanthanide's 4f shell in the core, it uses pslibrary's PAW files with an added f projector. That projector was set by agreement with VASP, so a repeat in VASP isn't wholly independent. "}, "run_times": ["melt and quench of 2 cells with the learned potential PET-MAD, 64 runs (164 atoms): 2,451 to 6,297 s each on 4 vCPUs (AMD EPYC, Intel Xeon).", "r²SCAN relaxation in our DFT code, 128 runs (164 atoms): 128 to 1,250 s each on 16 vCPUs (AMD EPYC, Intel Xeon).", "HSE06 single point in our DFT code, 4 runs (164 atoms): 422 to 1,020 s each on 16 vCPUs (AMD EPYC, Intel Xeon)."]}